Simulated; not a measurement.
{"what": "Modifying a surface, as before an etch: O replaced by 2 Br, on bare wurtzite ZnO(10-10)", "coverage": "2 exchanges in the cell, which is 1.5 per nm², or 1/4 for each (1×1) cell of the unreconstructed face", "series": "The coverage changes, through 1, 2, 4, 6 and 8 in the cell.", "method": "Plane-wave PAW DFT in our DFT code, with a smooth cutoff centred on 570 eV, a Γ-centred 2×2 mesh, a dipole correction, and Gaussian smearing of 0.02 eV, extrapolated to zero. Slabs and gases were relaxed in r²SCAN+rVV10. RPBE, rev-vdW-DF2 and HSE06 are single points on the r²SCAN+rVV10 structures and lattice, and of those only rev-vdW-DF2 has dispersion. The cell keeps the untreated lattice, so a modified layer can be strained. Energies have no zero-point, thermal or spin–orbit terms, and none is a barrier. Each slab's energy had a search for lower electronic states, spin-polarised ones included (a lighter one in HSE06). Each gas is the lowest of a few shapes, in each functional's own lowest spin, which needn't be the measured ground state.", "starting_surface": "Zn₆₄O₆₄, over 134.1 Å². The slab was cut from the bulk crystal, with 4 bilayers, of which the lowest 2 are held. Its back is bare and relaxed.", "search": "Basin hopping with short anneals, on the learned potentials PET-MAD-XS and PET-MAD-S (1.6), which have no spin, tried 7,681 structures, with the added atoms on the surface, in its bonds and beneath it. The lowest structures at a neighbouring coverage (after a further search) and with other added elements were also tried here, first on a learned potential. The structure shown was missed by this coverage's own search, and found by a further search from a neighbouring coverage's lowest. The surface's own atoms could move, but none was added or lost beyond the exchange, which fixes only the net composition. A structure didn't count if a molecule had come off, if two like added atoms had bonded, if one lay among the held atoms, or if it stood over 6 Å above the starting top. DFT calculated 20 of them and relaxed 15, with PET-MAD-S choosing the optimiser's steps. The lowest in this cell needn't be the real surface's form, nor one that it can reach.", "known_errors": "This surface's values haven't been checked against measurements. On elemental metals, r²SCAN+rVV10 overbound 14 measured adatoms by a mean 12% of their bonds (0.41 eV), and RPBE erred by 5%. Against nine measured enthalpies of reactions among main-group gases, the bare electronic energies were off by a mean 2% (0.16 eV) in r²SCAN+rVV10, 8% in RPBE, 5% in rev-vdW-DF2 and 2% in HSE06. Against four of tungsten's fluorides, which also lack spin–orbit coupling, r²SCAN+rVV10 overbound by a mean 7% (0.9 eV). Removal energies haven't been checked against measurements, and aren't etch rates. They can jump by several eV between coverages, with how well the hole heals. Of about 1,600 whose remaining atoms another calculation also reached, a fifth were over 10% lower with the rest in its lowest known form. RPBE's removal energies can be far below the others'. In one test each on Si, TiN and HfO₂, relaxing the slabs in RPBE at its own volume raised them by 1, 5 and 19% (up to 0.65 eV), which closed under a fifth of that difference. A second search, twice as hard and from another seed, ended over 0.05 eV a cell above or below the first in 3 of 78 plain overlayers, and in 33 of 76 rebuilt layers. Those 33 differed by a median 3% of the mean reaction energy (0.04 eV), and four by over 10%. On the same structures and one k-point, VASP differed from our DFT code by a mean 0.7% in both 173 reaction energies (0.01 eV) and 100 removal energies (0.03 eV). Lower structures can still have been missed. A rebuilt layer's shift of levels depends on the structure that its search ended in, which all the methods share. In 76 such layers a second search moved it by a mean 22% (0.24 eV) in r²SCAN+rVV10, and by up to 2 eV, with a change of sign. It moved 78 plain overlayers' shifts by a mean 4%, and seven of those by 0.05 to 0.5 eV.", "lowest_structure_in_r²SCAN+rVV10": "Back bonds broken in the cell, besides those of the atoms that were exchanged: 2. Added atoms that lie beneath a neighbour: 0. Atoms other than H, N, O, S and halogens that lie over 1.2 Å from the starting places that they best match: 1 Zn (up to 5.5 Å; 1 lifted by over 1.5 Å, and at most 1.7). New bonds among the surface's own atoms: 2 Zn–O.", "reaction_energies_eV (negative is downhill)": [{"reaction": "O(surface) + 2 HBr(g) → 2 Br(surface) + H₂O(g)", "mean_from_the_starting_surface": {"r²SCAN+rVV10": -2.89, "RPBE": -2.28, "rev-vdW-DF2": -2.63, "HSE06": -2.68}, "methods_on_its_sign": "they agree", "mean_from_1_to_2_in_the_cell": {"r²SCAN+rVV10": -3.0, "RPBE": -2.47, "rev-vdW-DF2": -2.76, "HSE06": -2.85}}, {"reaction": "O(surface) + Br₂(g) → 2 Br(surface) + 1/2 O₂(g)", "mean_from_the_starting_surface": {"r²SCAN+rVV10": -1.45, "RPBE": -0.87, "rev-vdW-DF2": -1.09, "HSE06": -1.15}, "methods_on_its_sign": "they agree"}], "taking_off_an_atom": {"about": "The energy to take one atom of the surface into the gas, alone or with ligands from within 5 Å. PET-MAD-S ranked up to 12 unlike atoms that have enough within that reach, mostly with only their own and the nearest others, and DFT relaxed what the easiest of those left behind. That had no further search, so each value is an upper bound on its reaction's energy in this cell. A lone atom was taken from a modified site. Bonds and moves are net changes, since a like atom can drop into the hole. Only these products were tried.", "from_this_surface": [{"leaves_as": "ZnBr₂(g)", "its_unpaired_electrons_in_r²SCAN+rVV10": 0, "energy_eV": {"r²SCAN+rVV10": 3.09, "RPBE": 1.49, "rev-vdW-DF2": 2.55, "HSE06": 2.29}, "methods_on_the_sign": "they agree", "bonds_cut": {"Zn–O": 2, "Zn–Br": 3}, "its_ligands": "It had 2 of its 2 ligands already.", "atoms_tried": 8, "largest_move_of_the_rest_Å": 0.38}]}, "the_modified_layer": {"about": "All in r²SCAN+rVV10, as means over each group. For the surface's own atoms, two numbers are the values before and after the modification. Bonds are judged by distance. A back bond joins two of the starting surface's atoms, other than H and terminal groups, and counts as broken once it's 25% longer or another atom has gone into it. ICOHP (more negative for a stronger covalent bond, and not a bond energy) and the bond order ICOBI come from our DFT code's own, still provisional projection, and compare only between bonds of the same elements. Bader's charges are left out where their basins are in doubt. Löwdin's depend on the projection, and show only trends.", "added_atoms": [{"atoms": "3 Br, bonded to 3 Zn", "height_over_those_Å": 1.56, "Bader_charge_e": -0.53, "Löwdin_charge_e": -0.52, "Br–Zn": {"length_Å": 2.576, "range_Å": [2.41, 2.84], "ICOHP_eV": -1.28, "ICOBI": 0.21}}, {"atoms": "1 Br, bonded to 2 Zn", "height_over_those_Å": 1.48, "Bader_charge_e": -0.53, "Löwdin_charge_e": -0.53, "Br–Zn": {"length_Å": 2.487, "range_Å": [2.37, 2.61], "ICOHP_eV": -1.65, "ICOBI": 0.28}}], "lowest_and_highest_added_atom_over_the_starting_top_Å": [0.82, 2.17], "mean_distance_to_the_nearest_like_added_atom_Å": {"Br": 4.59}, "the_surface's_atoms": [{"atoms": "7 Zn, bonded to 1 Br of the added atoms", "rise_Å": 0.07, "Bader_charge_e": [1.27, 1.24], "change_of_Löwdin_charge_e": -0.02, "back_bonds_an_atom": {"before": 3.6, "kept": 3.0, "lost_in_the_exchange": 0.6}, "kept_back_bonds": {"to": "O", "length_Å": [1.938, 1.931], "ICOHP_eV": [-2.16, -2.19], "ICOBI": [0.278, 0.282]}}, {"atoms": "1 Zn, bonded to 2 Br of the added atoms", "rise_Å": 0.25, "Bader_charge_e": [1.24, 1.18], "change_of_Löwdin_charge_e": -0.06, "back_bonds_an_atom": {"before": 3.0, "kept": 2.0, "lost_in_the_exchange": 1.0}, "kept_back_bonds": {"to": "O", "length_Å": [1.912, 1.919], "ICOHP_eV": [-2.2, -2.14], "ICOBI": [0.287, 0.279]}}, {"atoms": "1 lifted Zn, bonded to 2 Br of the added atoms", "rise_Å": 1.74, "Bader_charge_e": [1.24, 1.16], "change_of_Löwdin_charge_e": -0.06, "back_bonds_an_atom": {"before": 3.0, "kept": 0.0, "broken": 2.0, "lost_in_the_exchange": 1.0, "new": {"O": 2.0}}}], "broken_back_bonds_in_the_cell": 2}, "levels_eV": {"about": "The edges are the highest filled and lowest empty levels on the mesh, from the vacuum over the top face. The whole slab's are often states of its untreated back, so the upper half's take only levels with a third or more of their weight above about the starting slab's middle, and can jump by 1 eV or more as a level crosses that share. They are a thin slab's, which may be surface states, and aren't the bulk's ionisation energy or electron affinity.", "edges": {"r²SCAN+rVV10": {"before": {"whole_slab": [-5.91, -4.65], "upper_half": [-5.91, -4.65]}, "after": {"whole_slab": [-5.98, -4.65], "upper_half": [-6.14, -4.65]}}, "HSE06": {"before": {"whole_slab": [-6.7, -4.17], "upper_half": [-6.7, -4.17]}, "after": {"whole_slab": [-6.82, -4.22], "upper_half": [-6.95, -4.22]}}}, "rise_of_the_vacuum_level_over_the_held_atoms'_potential": {"r²SCAN+rVV10": 0.05, "RPBE": 0.08, "rev-vdW-DF2": 0.0, "HSE06": 0.1}}, "other_structures": {"others_that_r²SCAN+rVV10_relaxed_to_within_0.01_to_0.2_eV_a_cell": 3, "some_with_other_sites_or_bonds (which needn't be the next lowest)": [{"r²SCAN+rVV10_energy_above_this_one_eV_a_cell": 0.13, "added_atoms": "3 Br bonded to 2 Zn; 1 Br bonded to 3 Zn. Broken bonds of the surface's own: 2. New ones: 2."}, {"r²SCAN+rVV10_energy_above_this_one_eV_a_cell": 0.18, "added_atoms": "2 Br bonded to 2 Zn; 2 Br bonded to 3 Zn. Broken bonds of the surface's own: 0."}]}, "structure": {"about": "Relaxed in r²SCAN+rVV10, in Cartesian Å, and without its 64 deepest atoms.", "cell": [[12.903, 0.0, 0.0], [0.0, 10.392, 0.0], [0.0, 0.0, 29.0]], "added": ["Br 3.32 7.69 13.48", "Br 2.85 1.81 13.47", "Br 11.32 10.17 12.17", "Br 11.29 4.43 12.14"], "others": ["Zn 3.21 9.99 12.72", "O 7.97 9.74 11.39", "O 4.69 9.77 11.37", "O 4.83 4.54 11.32", "O 8.04 4.53 11.31", "O 1.83 9.70 11.30", "O 1.66 4.49 11.28", "Zn 1.72 2.63 11.27", "Zn 4.77 7.82 11.25", "Zn 11.33 2.20 11.22", "Zn 1.68 7.77 11.16", "Zn 4.79 2.71 11.06", "Zn 8.08 7.91 11.05", "Zn 8.05 2.73 10.97", "Zn 6.37 10.34 10.54", "Zn 6.42 5.19 10.52", "O 6.39 7.17 10.46", "Zn 3.24 5.15 10.46", "Zn 0.22 10.30 10.45", "Zn 0.16 5.27 10.44", "Zn 9.54 5.28 10.43", "Zn 9.48 10.32 10.41", "O 0.09 7.16 10.40", "O 0.12 1.89 10.39", "O 6.42 1.91 10.39", "O 9.62 7.15 10.35", "O 9.65 1.90 10.33", "O 3.28 7.11 10.26", "O 3.25 1.92 10.23", "Zn 3.29 10.38 10.12", "O 6.44 9.73 8.61", "O 12.90 9.74 8.61", "O 12.87 4.54 8.59", "Zn 12.87 7.74 8.58", "O 9.70 4.54 8.58", "O 9.69 9.74 8.57", "O 6.47 4.55 8.57", "Zn 9.71 7.75 8.53", "Zn 6.45 7.75 8.52", "Zn 0.02 2.58 8.52", "O 3.22 4.57 8.50", "Zn 6.45 2.58 8.48", "Zn 9.70 2.58 8.44", "Zn 3.22 7.69 8.40", "Zn 3.21 2.63 8.40", "O 3.23 9.67 8.36", "Zn 8.05 10.34 7.64", "Zn 8.07 5.18 7.64", "Zn 11.30 10.36 7.64", "Zn 4.86 5.16 7.64", "Zn 1.58 5.17 7.63", "Zn 11.29 5.18 7.63", "Zn 4.89 10.37 7.60", "Zn 1.56 10.36 7.60", "O 11.32 1.94 7.58", "O 8.06 7.16 7.57", "O 8.06 1.93 7.57", "O 11.30 7.15 7.56", "O 4.85 1.94 7.56", "O 1.59 1.93 7.55", "O 4.88 7.13 7.55", "O 1.56 7.14 7.54"]}, "run_times": ["r²SCAN+rVV10 relaxation of the starting surface in our DFT code, with other functionals' single points (128 atoms): 846 s on 16 vCPUs (AMD EPYC).", "r²SCAN+rVV10 relaxations of a gas in our DFT code, with other functionals' single points, 5 runs (2 to 3 atoms): 143 to 800 s each on 8 vCPUs (AMD EPYC).", "relaxations with the treatment undone, on the learned potential PET-MAD-S (1.6): 116 s on 16 vCPUs (AMD EPYC).", "HSE06 single points in our DFT code, from r²SCAN+rVV10's states (128 atoms): 46 s on one H200.", "basin hopping on the learned potentials PET-MAD-XS and PET-MAD-S (1.6), 3 runs (130 atoms): 1,062 to 1,865 s each on 16 vCPUs (AMD EPYC, Intel Xeon).", "r²SCAN+rVV10 relaxations of a coverage's candidates in our DFT code, with other functionals' single points, 2 runs (130 atoms): 1,592 to 2,547 s each on 16 vCPUs (AMD EPYC, Intel Xeon 6975P-C).", "relaxations with a learned potential, and not DFT, 2 runs (130 atoms): 1 to 2 s each on one shared H100.", "r²SCAN+rVV10 relaxations of the surfaces that products leave behind, in our DFT code, with other functionals' single points (127 atoms): 615 s on 16 vCPUs (AMD EPYC).", "HSE06 single points in our DFT code, from r²SCAN+rVV10's states (130 atoms): 87 s on one H100."]}